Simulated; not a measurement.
{"formula": "BaLaCuO4", "space_group": "I4mm", "property": "magnetic ground state among collinear orders", "method": {"name": "r²SCAN", "program": "dft", "known_error": "On insulators without a U in our tests, it told rightly whether a magnet has a net moment or is an antiferromagnet in 124 of 135, missed measured ordered moments by 0.4 μB on average, and gave an order to 9 of 22 that really have none. Its competing phases and elements may have used one too. Put on one zero, their energies agreed within 0.13 meV per atom in nine of ten, but about one magnetic run in fifty ended in another state."}, "notes": ["The moments are spins alone, and a site's is that within a sphere whose radius is about 0.4 of its atom's shortest bond.", "A label such as O1 counts that element's sites, in the structure's order."], "caution": "Some of these results are doubtful; see the notes after them.", "values": {"magnetic_order": "antiferromagnetic", "kind_of_order_is_decided_in_this_method": true, "net_moment_μB_per_formula_unit": 0.0, "site_moments_μB": {"Cu": [0.74, -0.74], "O1": [0.11, -0.11], "O2": [0.2, -0.2]}, "list_of_orders": [{"order": "the ground state's order (spins opposed in all of the Cu–Cu pairs at 3.87 Å and half at 7.15 Å)", "energy_meV_per_magnetic_atom": -118}, {"order": "spins opposed in half of the Cu–Cu pairs at 3.87 Å and half at 7.15 Å (0.5 μB on Cu)", "energy_meV_per_magnetic_atom": -19.9}, {"order": "parallel spins (0.3 μB on Cu)", "energy_meV_per_magnetic_atom": 0}, {"order": "spins opposed in none of the Cu–Cu pairs at 3.87 Å and all at 7.15 Å (0.3 μB on Cu)", "energy_meV_per_magnetic_atom": 2.1}]}, "structure": {"cell": {"a": 3.907, "c": 12.874}, "sites": [["Ba", "2a", 0, 0, 0], ["La", "2a", 0, 0, 0.28], ["Cu", "2a", 0, 0, 0.6445], ["O", "2a", 0, 0, 0.4661], ["O", "2a", 0, 0, 0.8003], ["O", "4b", 0, 0.5, 0.1536]], "relaxed_in": "r²SCAN", "starting_structure": "a calculated one from the Alexandria database"}, "ground_state": {"method": "r²SCAN", "program": "dft", "energy_above_hull_meV_per_atom": 21}, "notes_on_the_results": {"notes": ["By their coarse meshes of k-points, the list's energies can be several meV off.", "Spins are opposed in all of the Cu–Cu pairs at 3.91 Å and in none at 5.52 Å. The spins form alternating (110) layers, 2.8 Å apart. The pairs that O bridges at over 140° are Cu–O–Cu at 3.91 Å (173°), all opposed.", "This is the lowest state found from six collinear starts. The list's distances and energies, per Cu, are from rougher runs with fewer k-points, on the structure relaxed from parallel spins. With the two compared states relaxed and with the full k-points, this state lies 142 meV per Cu below parallel spins. The list leaves out the state without moments, which lies at +37. In the list, the states at −19.9, 0 and +2.1 are metals.", "Without a U, the gap in r²SCAN of a compound with moments on an open d shell can be several times too narrow."]}}